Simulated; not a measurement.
{"formula": "CuI", "space_group": "F-43m", "property": "relaxed structure and ground state", "method": {"name": "vdW-DF3-opt2", "program": "VASP 6.6.1", "in_general": "The crystal is relaxed with density functional theory in VASP, a plane-wave PAW code, using vdW-DF3-opt2, a nonlocal van der Waals functional, with spin. DFT starts from a learned potential's guess (PET-MAD or PET-OMat) where that lies near the starting structure, and from the starting structure too where the guess goes far. A few collinear magnetic orders are tried wherever a moment survives, and the relaxation keeps the starting symmetry unless such an order lowers it. All this is at 0 K, for perfectly ordered crystals, without zero-point energy, spin–orbit coupling or a Hubbard U. VASP gives the energies, forces and stresses, and our own optimiser moves the atoms and the cell, with the stress corrected for the finite cutoff.", "caveats": ["Spin–orbit coupling, which is left out, may narrow this gap. In our tests on 207 iodides, pooled over methods from PBE and r²SCAN to hybrids and G₀W₀, it took 0.2 eV off the gap in the median, and up to 0.5."]}, "structure": {"cell": {"a": 6.019}, "sites": [["Cu", "4a", 0, 0, 0], ["I", "4c", 0.25, 0.25, 0.25]], "relaxed_in": "vdW-DF3-opt2", "starting_structure": "a measured one from the Crystallography Open Database", "before_relaxation": {"space_group": "F-43m", "cell": {"a": 6.054}, "sites": [["Cu", "4a", 0, 0, 0], ["I", "4c", 0.25, 0.25, 0.25]]}}, "values": {"volume_Å3_per_atom": 27.25, "density_g_per_cm3": 5.8, "formation_energy_eV_per_atom": -0.131, "band_gap_eV": 1.1, "least_direct_gap_eV": 1.1, "magnetic_order": "none"}, "measured": ["Measured at an unlisted temperature: a = 6.054 Å (Hull and Keen, Physical Review B, 1994; COD 9013920). The relaxed volume is 1.7% smaller."], "notes_on_the_results": {"notes": ["Relaxed CuI: space group F-43m, 2 atoms in the primitive cell, 27.25 Å³ per atom, 5.80 g/cm³", "Neighbours: Cu has 4 I at 2.61 Å [CuI₄ tetrahedron]. I has 4 Cu at 2.61 Å.", "Formation energy: −0.131 eV per atom, from fcc Cu (space group Fm-3m) and solid I₂ (space group Cmce).", "Magnetism: no moments. No lower state came from starting with parallel or opposed spins.", "Band gap (vdW-DF3-opt2): 1.10 eV, direct, at Γ. Spin–orbit coupling, which is left out, may narrow this gap. In our tests on 207 iodides, pooled over methods from PBE and r²SCAN to hybrids and G₀W₀, it took 0.2 eV off the gap in the median, and up to 0.5."]}, "run_times": {"this_calculation": ["VASP, vdW-DF3-opt2 single point, 5 runs: from 6 s (2 atoms, 5×5×5 k-mesh, light settings) to 17 s (4 atoms, 64 k-points, spin-polarised, light settings) on 16 vCPUs, summing to 60 s.", "The learned potential PET-OMat, finite-difference Hessian to precondition DFT's relaxation (2 atoms): 10 s on 4 vCPUs (AMD EPYC).", "VASP, vdW-DF3-opt2 relaxation (2 atoms, 5×5×5 k-mesh, 3 steps): 21 s on 16 vCPUs (AMD EPYC).", "VASP, vdW-DF3-opt2 single point with band energies (2 atoms, 6×6×6 k-mesh, bands at 47 k-points): 17 s on 16 vCPUs (AMD EPYC).", "Together these used 27 vCPU-minutes."]}}